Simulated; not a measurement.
{"formula": "CaMoSiO5", "space_group": "C2/c", "property": "lattice thermal conductivity", "of": {"temperature_K": 600}, "method": {"name": "the phonons' Boltzmann equation with three-phonon, four-phonon and isotope scattering but none by spins, and wave-like tunnelling between branches, on forces from r²SCAN+U", "program": "The DFT code, phono3py 4.13 and FourPhonon 1.3, with our own scripts for the force constants", "known_error": "Our test against measurement left out runs that failed such a check."}, "notes": ["The crystal is taken as perfectly ordered, and any mixing of its elements on one kind of site, as in a solid solution, would usually lower the conductivity, and greatly if their masses differ widely.", "The forces are those of the antiferromagnetic state that was calculated, at 0 K. Heat that the spins carry is left out, and so is their scattering of phonons. That scattering would lower the lattice's part, above all where the spins are disordered. In our test at 300 K, MnF₂, MnO and MnTe, and NiO and Fe₂O₃ with a U, came out at 0.7 to 1.4 times their measured conductivities, but Cr₂O₃ at 3.4 times.", "An element's sites are numbered in the order in which the structure lists them.", "Wavevectors q are in the reciprocal axes of the conventional cell. After ≡ comes the shortest equivalent one.", "The remaining notes are on the crystal's structure and ground state.", "The gap in r²SCAN+U may be too narrow, but a U on Mo or W can also open a gap in a crystal that is really a metal.", "r²SCAN+U can choose the wrong magnetic order, or give one to a crystal that really has none."], "caution": "Some of these results are doubtful; see the notes after them.", "structure": {"cell": {"a": 6.664, "b": 8.866, "c": 7.207, "beta": 114.07}, "sites": [["Ca", "4e", 0, 0.3335, 0.25], ["Mo", "4a", 0, 0, 0], ["Si", "4e", 0, 0.681, 0.25], ["O", "4e", 0, 0.0755, 0.25], ["O", "8f", 0.109, 0.2167, 0.6261], ["O", "8f", 0.1786, 0.4346, 0.9099]], "relaxed_in": "r²SCAN+U (U = 2.7 eV on Mo)", "starting_structure": "a calculated one from the Alexandria database"}, "values": {"conductivity_W_per_m_K": null}, "ground_state": {"method": "r²SCAN+U", "program": "dft", "energy_above_hull_meV_per_atom": 18, "magnetic_order": "antiferromagnetic"}, "notes_on_the_results": {"notes": ["Those differ slightly, which adds to the error of any difference between the runs, and can by itself fail a check.", "The conductivity isn't settled, since the fitted force constants miss the cubic forces by 35.5%, where the limit is 25%. That is a failure of the fit, which in a magnet or a metal can come of the electrons changing their state as the atoms move.", "Its phonons' widths are on average 11.6% of their frequencies, where we trust this perturbation theory only up to 8%. Without four-phonon scattering, whose calculated rates are unsure once they are so high, the mean width would be 7.7%. The solution itself came to 1.63 W/(m K), as a mean over directions. That and the figures below may be far off, and count as no values. In our tests, crystals that were too anharmonic mostly came out at 0.4 to 0.9 times their measured conductivities, but CuI at 4 times. The force constants were fitted to the forces in 46 randomly displaced supercells, with Born charges found by perturbation theory with PBEsol+U, on the crystal as relaxed in that, with a U of 4.38 eV on Mo.", "By direction, the solution came to 1.45 W/(m K) along a, 1.58 along b and 1.80 along c, and its principal values are 1.45, 1.58 and 1.87. The lowest lies 1° from a.", "The heat capacity is 3.07 MJ/(m³ K). In displacements as large as classical thermal motion's, the cubic forces are 22% of the harmonic ones. The strongest bonds set that figure, which says little of a loosely held atom. Over all the modes, most of which carry little heat, the phonons' widths are on average 11.6% of their frequencies, and would be 7.7% without four-phonon scattering. Four-phonon collisions make 25% of the scattering of those that carry the heat.", "Half of the heat is carried by phonons below 212 cm⁻¹, and nine tenths below 649, in a spectrum that reaches 992 and whose widest gap runs from 713 to 851. Half is carried by free paths of over 0.75 nm, in modes that hold 5.8% of the heat capacity. Half is carried by phonons that are faster than 2.9 km/s, and half by those that live longer than 0.28 ps. These medians follow whichever modes still carry the heat, so more scattering can raise them.", "By frequency, in steps of 100 cm⁻¹ from zero, the shares of the heat are 28, 20, 13, 9, 4, 7, 13, 0 and 1%, with 4% above 900. By branch, counted from the lowest at each wavevector, the first 6 carry 5, 7, 8, 7, 9 and 3%, and the other 42 together 61%.", "These are the 8 modes with the largest shares of the heat on this mesh of 490 wavevectors, each with its number of equivalent wavevectors, its frequency, speed and lifetime, and their joint share: branch 5 at q = (0, 1/5, 0), ×2, 66 cm⁻¹, 8.5 km/s, 2.4 ps, 3.7%; branch 2 at q = (0, 0, 1/7), ×2, 32 cm⁻¹, 5.0 km/s, 4.7 ps, 2.2%; branch 1 at q = (0, 0, 1/7), ×2, 22 cm⁻¹, 3.3 km/s, 7.3 ps, 1.4%; branch 3 at q = (1/7, 0, −1/7), ×2, 50 cm⁻¹, 5.9 km/s, 1.9 ps, 1.3%; branch 4 at q = (0, 0, 1/7), ×2, 47 cm⁻¹, 5.8 km/s, 1.9 ps, 1.2%; branch 2 at q = (0, 1/5, 1/7), ×4, 40 cm⁻¹, 3.5 km/s, 2.8 ps, 1.1%; branch 2 at q = (0, 1/5, 0), ×2, 25 cm⁻¹, 3.2 km/s, 5.1 ps, 1.1%; branch 2 at q = (1/7, 0, −1/7), ×2, 38 cm⁻¹, 5.6 km/s, 1.4 ps, 0.9%. The modes nearest Γ also stand for the longer waves that the mesh misses, so their shares, and those of the lowest frequencies, depend on the mesh. The four-phonon rates are sampled at random, so the lifetime and share of a mode that is scattered mostly that way can be far off.", "It would be 22% higher without four-phonon scattering, the same with one isotope of each element, and the same by relaxation times, which treat every collision as resisting the flow. Tunnelling between modes gives 51% of it, or 0.84 W/(m K), which is left out of the shares of the heat above. Our own correction for the longest sound waves, which phono3py's mesh samples poorly, gives 4% of the conductivity. In grains of 100 nm, whose walls scatter every phonon, it is 1.61 W/(m K), or 99% as much. That includes 0.84 W/(m K) of tunnelling, which was calculated again with the walls' scattering added to the modes' widths. Of the heat in those grains, tunnelling aside, half is carried below 223 cm⁻¹ and nine tenths below 651, and the lowest three branches carry 18%. With tunnelling, the conductivity within such a grain is 1.43 W/(m K) along a, 1.54 along b and 1.77 along c. Tunnelling isn't calculated again for the mean values without four-phonon scattering and with one isotope of each element, but is held at 0.84 W/(m K).", "By the fitted force constants, the lowest optical mode at Γ is 40 cm⁻¹, moving the atoms mostly along c, with 80% of its kinetic energy on Ca and 19% on O (13% on O3); and the lowest mode of the waves that double the cell, at the zone-boundary point q = (1, 0, 0) ≡ (0, 1, 0), is 38 cm⁻¹, moving the atoms mostly along c, with 88% of its kinetic energy on Ca and 11% on O. Under 40 cm⁻¹ the fit can be off by tens of cm⁻¹, and can hide a weak instability. A mode can be low because its atoms are heavy, so these shares needn't show which atom is held most loosely.", "At 600 K its phonons are strongly damped. Heat then also shifts their frequencies, which is left out, and can change the value by a third or more.", "A separate calculation of its harmonic spectrum, by frozen waves, found no imaginary mode at its own wavevectors."]}, "run_times": {"this_property": ["Drawing of randomly displaced supercells: 3 s on 4 vCPUs (AMD EPYC).", "r²SCAN+U single point, 48 runs (spin-polarised): from 64 s (96 atoms, 6 k-points) to 12 min (160 atoms, 16 k-points) on 16 vCPUs (AMD EPYC), summing to 3.4 h.", "r²SCAN+U single point, 2 runs (spin-polarised): 35 min (128 atoms, 16 k-points) and 61 min (160 atoms, 12 k-points) on 16 vCPUs (AMD EPYC).", "PBEsol+U single point, 2 runs (32 atoms, 24 k-points, spin-polarised): 14 to 21 s each on 4 vCPUs (AMD EPYC).", "PBEsol+U single point (32 atoms, 120 k-points, spin-polarised): 23 s on 16 vCPUs (AMD EPYC).", "PBEsol+U search for the lowest filling of the orbitals (32 atoms, 8 k-points, spin-polarised, light settings): 86 s on 4 vCPUs (AMD EPYC).", "PBEsol+U relaxation (32 atoms, 24 k-points, spin-polarised, 5 steps): 16 s on 16 vCPUs (AMD EPYC).", "PBEsol+U single point with band energies, 3 runs (32 atoms, 120 k-points, spin-polarised): from 23 s (bands at 15 k-points) to 48 s (bands at 87 k-points) on 16 vCPUs (AMD EPYC), summing to 1.7 min.", "PBEsol+U DFPT permittivity and Born charges with their ground state (32 atoms, 60 k-points, further k-points of its own for the field's response, spin-polarised): 4.3 min on 16 vCPUs (AMD EPYC).", "phono3py and FourPhonon, phonon Boltzmann transport with three-phonon scattering and randomly sampled four-phonon processes, after a fit of force constants to given forces (16 atoms, 490 three-phonon q-points): 8.6 min on 16 vCPUs (AMD EPYC).", "Together these used 84 vCPU-hours."]}}